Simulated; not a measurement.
{"material": "amorphous SiO₂/largely crystalline HfO₂ with an oxide layer of 50% Ga and 50% Gd", "family": "dipole layers between amorphous silica and largely crystalline hafnia", "design": {"dopant": "Ga", "codopant": "Gd", "share": 50}, "added_cations_1e14_per_cm2": {"Ga": 3.63, "Gd": 3.63}, "method": "Learned potentials made this structure. NEP89 quenched the two films, and PET-MAD relaxed them, and then, with every mass set to 25 u, melted the middle of the stack at 5000 K, held it at 3200 K for 4.5 ps, cooled it to 1400 K in 9 ps and then to 100 K, and relaxed it. r²SCAN in VASP at 420 eV (PAW, Γ point, dipole correction) then relaxed it for up to 12 steps, towards 0.12 eV/Å. Atoms tagged 0 stayed where the potentials put them, and those tagged 2 moved as one body. A threshold shift is the vacuum step of a blank, which is the same stack with a layer of HfO₂, less this stack's. The learned potential is poor for open 4f shells, so it melted Y in place of Gd, and only the DFT relaxation tells the two apart. There Gd is trivalent, with its 4f electrons held in the core, so their levels are left out of the gap. Our DFT code has no PAW file of Eu, Gd or Yb with 4f in the core, so VASP calculated these cells. The undoped ones are our DFT code's.", "check_against_measurements": "This method missed its check: for six elements, differences between mean shifts were 0.32 V off, where 0.25 was allowed and predicting no change gives 0.44. That supports a large change's direction, and not its size. The other quantities are unchecked. No measured shift was compared for Ga. Measured with Gd alone, in other stacks: about −0.35 V from a cap of unknown dose, though +0.11 V without the gate's silicon overlayer (Caraveo-Frescas et al., Applied Physics Letters, 2012).", "limits": "There is no silicon channel, gate metal or fixed charge, and the layer was put at the interface by hand. The potentials have no explicit long-range electrostatics. PET-MAD's energies favour large dipoles more than r²SCAN's do, so it probably exaggerates differences between layers. The slab's free faces can set its gap. The melt's height is fixed by an assumed volume for each oxide, which the added thickness mostly repeats.", "note": "This is one small glass. Its step scatters from glass to glass by 0.6 to 1.2 V, depending on the layer, so only the mean of many is a prediction. A state's shares are of its weight inside VASP's PAW spheres, and another division would give other shares.", "zero_of_the_shifts": "The blank only adds HfO₂ to HfO₂, which should shift nothing, yet its vacuum step lies 0.26 ± 0.05 V from that of the stack with no layer, for an unknown cause. So the zero of these shifts is unsure by about that much, and those from the blank were mostly more negative than the measured ones. This layer's mean shift is negative from the blank and positive from the stack with no layer, so the calculation doesn't show which way it moves a threshold.", "threshold_shift_of_all_cells_V": {"mean": -0.247, "standard_error": 0.072, "cells": 127, "mean_from_the_stack_with_no_layer": 0.017}, "r2SCAN": {"vacuum_step_hafnia_less_silica_eV": -0.764, "slab_gap_eV": 3.605, "highest_filled_state_shares": {"Si": 0.0, "O": 0.87, "Hf": 0.02, "Gd": 0.08, "Ga": 0.03}, "lowest_empty_state_shares": {"Si": 0.02, "O": 0.36, "Hf": 0.34, "Gd": 0.06, "Ga": 0.22}, "threshold_shift_V": -0.709, "largest_force_left_eV_per_angstrom": 0.181, "dopants": {"Ga": {"effective_coordination_number": 4.05, "oxygen_bond_angstrom": 1.888, "share_of_its_oxygens_on_Si": 0.19, "share_of_its_oxygens_on_Hf": 0.62}, "Gd": {"effective_coordination_number": 4.82, "oxygen_bond_angstrom": 2.263, "share_of_its_oxygens_on_Si": 0.48, "share_of_its_oxygens_on_Hf": 0.43}}, "Si_O_Si_bridges": 43, "oxygens_on_one_Si": 10, "O_O_bonds": 0}, "structure_from_the_learned_potentials": {"cell_angstrom": [10.5, 10.5, 29.0], "elements": "Si Si O O O O O Si O O Si O O O Si O O O Si O O Si Si O O O O Si O O O O Si O Si O Si O Si O O O O O Si O Si Si Si O O Si Si O O O O O O Si O O O O O Si O Si Si O Si O O O O Hf O Hf Hf Hf O O O O O O Hf Hf Hf O O O Hf Hf Hf O O O O O Hf O O O O Hf Hf O O Hf O Hf O O O Hf Hf O O O Hf Hf O O Hf O Hf Hf O Hf O Hf O O O O O O O O O O O O Gd Gd O O O Ga O O O Ga O Gd O O Gd O Ga O Ga O", "tags": "00011101010000001100100100011011000111101101111110000000010110110001011022212212211211211212211211212222111122221212121212111122212211111111222211111111111111111111", "positions_angstrom": [[7.484, 8.54, 6.201], [7.099, 0.85, 6.189], [1.597, 6.34, 5.858], [5.711, 0.425, 12.091], [3.526, 4.383, 9.975], [8.294, 8.115, 10.608], [4.735, 9.194, 8.867], [4.015, 10.02, 15.126], [6.748, 2.186, 5.323], [10.216, 4.497, 9.885], [2.865, 2.581, 6.326], [6.34, 3.605, 7.433], [8.898, 7.745, 6.247], [1.711, 3.65, 5.889], [1.023, 4.974, 6.5], [5.766, 0.5, 7.089], [3.465, 6.737, 11.466], [6.531, 2.996, 11.666], [5.43, 6.338, 5.964], [4.28, 2.982, 5.686], [5.011, 5.028, 12.066], [6.027, 9.98, 8.339], [9.657, 0.68, 8.019], [8.912, 3.692, 14.399], [5.428, 6.012, 7.579], [2.886, 7.628, 7.815], [1.308, 4.886, 8.102], [3.483, 5.087, 11.434], [1.157, 6.577, 10.42], [9.919, 5.189, 6.308], [6.872, 10.424, 9.645], [1.577, 8.091, 12.64], [6.574, 5.019, 8.216], [10.076, 2.051, 8.814], [5.82, 3.424, 5.892], [1.791, 2.52, 10.219], [6.299, 9.838, 13.139], [4.349, 1.949, 19.212], [2.099, 7.629, 11.213], [6.456, 7.503, 5.535], [10.195, 2.567, 11.59], [9.002, 7.334, 13.223], [7.07, 8.876, 7.749], [2.772, 0.112, 14.241], [6.439, 4.617, 11.361], [6.399, 4.774, 9.768], [7.931, 7.382, 12.018], [5.215, 1.915, 11.634], [8.254, 9.761, 10.276], [3.097, 2.569, 7.925], [2.08, 8.963, 5.729], [1.762, 10.338, 6.56], [2.645, 7.499, 6.211], [8.332, 1.097, 7.209], [2.472, 10.2, 8.003], [7.482, 9.965, 5.389], [10.321, 6.966, 8.259], [2.514, 8.827, 10.214], [4.007, 6.961, 5.521], [0.49, 5.77, 9.206], [4.042, 2.368, 12.586], [2.395, 1.121, 5.805], [9.409, 10.044, 9.152], [4.499, 1.934, 10.11], [0.201, 0.15, 6.889], [9.241, 6.435, 7.138], [7.943, 5.784, 7.829], [0.137, 2.91, 10.094], [3.154, 8.936, 8.737], [8.534, 6.023, 16.301], [3.253, 2.825, 9.507], [5.884, 4.93, 5.237], [5.547, 4.208, 21.747], [5.55, 7.709, 21.74], [8.075, 0.715, 21.941], [0.351, 7.778, 19.603], [8.072, 7.713, 21.938], [4.291, 0.708, 23.324], [7.951, 9.34, 18.548], [9.54, 4.211, 23.336], [2.821, 7.705, 21.931], [0.269, 8.855, 15.17], [3.35, 8.983, 16.164], [0.3, 0.721, 21.743], [1.587, 3.234, 14.585], [4.171, 6.072, 19.313], [4.292, 4.206, 23.33], [9.723, 7.015, 15.025], [7.746, 6.032, 18.274], [5.581, 2.46, 23.704], [9.129, 7.484, 18.643], [0.296, 4.209, 21.753], [9.541, 7.712, 23.325], [7.284, 4.203, 15.495], [0.516, 0.738, 19.642], [3.141, 2.454, 23.759], [9.604, 9.745, 19.579], [1.078, 0.178, 17.655], [0.332, 9.463, 23.687], [5.042, 0.415, 15.973], [1.709, 9.459, 22.22], [0.298, 7.707, 21.742], [2.825, 0.712, 21.934], [3.142, 9.456, 23.745], [6.667, 9.534, 20.126], [10.399, 3.279, 15.701], [0.37, 4.058, 19.449], [9.637, 2.128, 19.362], [8.391, 5.967, 23.758], [9.544, 0.713, 23.328], [5.551, 0.719, 21.745], [1.705, 2.459, 22.233], [6.601, 7.782, 18.064], [5.58, 9.46, 23.692], [8.574, 9.951, 16.692], [6.957, 5.961, 22.229], [6.956, 0.965, 16.03], [8.072, 4.212, 21.95], [6.364, 2.552, 15.048], [3.142, 5.962, 23.756], [2.64, 9.313, 17.972], [6.959, 9.463, 22.228], [1.547, 2.483, 20.099], [6.917, 0.769, 18.183], [5.282, 7.58, 19.654], [0.556, 3.818, 17.502], [4.289, 7.706, 23.319], [1.704, 5.956, 22.232], [8.393, 9.462, 23.756], [7.933, 2.778, 18.634], [0.331, 5.963, 23.704], [6.957, 2.463, 22.235], [1.632, 9.466, 20.052], [7.344, 0.015, 14.187], [1.497, 7.789, 18.008], [4.994, 9.212, 14.026], [8.927, 4.584, 19.11], [10.222, 1.316, 15.196], [1.067, 5.903, 20.024], [8.399, 2.52, 16.685], [8.393, 2.461, 23.763], [5.58, 5.96, 23.696], [0.333, 2.458, 23.707], [2.821, 4.208, 21.947], [4.955, 3.976, 19.592], [4.976, 6.811, 13.691], [4.303, 9.371, 19.116], [6.735, 2.62, 20.164], [6.76, 6.066, 20.079], [1.296, 9.542, 13.704], [6.654, 4.319, 17.701], [0.443, 5.564, 14.905], [6.651, 8.309, 12.565], [10.326, 10.348, 16.259], [3.357, 6.058, 14.633], [1.955, 2.091, 12.752], [8.393, 10.457, 11.694], [6.414, 5.648, 14.582], [9.11, 1.398, 13.066], [2.286, 4.525, 12.347], [2.056, 4.988, 14.192], [7.433, 5.82, 11.832], [5.403, 0.552, 19.641], [0.541, 0.39, 12.799]]}, "structure_after_r2SCAN": {"cell_angstrom": [10.5, 10.5, 29.0], "elements": "Si Si O O O O O Si O O Si O O O Si O O O Si O O Si Si O O O O Si O O O O Si O Si O Si O Si O O O O O Si O Si Si Si O O Si Si O O O O O O Si O O O O O Si O Si Si O Si O O O O Hf O Hf Hf Hf O O O O O O Hf Hf Hf O O O Hf Hf Hf O O O O O Hf O O O O Hf Hf O O Hf O Hf O O O Hf Hf O O O Hf Hf O O Hf O Hf Hf O Hf O Hf O O O O O O O O O O O O Gd Gd O O O Ga O O O Ga O Gd O O Gd O Ga O Ga O", "tags": "00011101010000001100100100011011000111101101111110000000010110110001011022212212211211211212211211212222111122221212121212111122212211111111222211111111111111111111", "positions_angstrom": [[7.484, 8.54, 6.201], [7.099, 0.85, 6.189], [1.597, 6.34, 5.858], [5.582, 0.466, 11.998], [3.452, 4.435, 9.957], [8.197, 8.143, 10.591], [4.735, 9.194, 8.867], [3.786, 10.151, 15.016], [6.748, 2.186, 5.323], [10.16, 4.52, 9.834], [2.865, 2.581, 6.326], [6.34, 3.605, 7.433], [8.898, 7.745, 6.247], [1.711, 3.65, 5.889], [1.023, 4.974, 6.5], [5.766, 0.5, 7.089], [3.393, 6.758, 11.499], [6.478, 3.029, 11.683], [5.43, 6.338, 5.964], [4.28, 2.982, 5.686], [4.94, 5.05, 12.042], [6.027, 9.98, 8.339], [9.657, 0.68, 8.019], [8.675, 3.914, 14.299], [5.428, 6.012, 7.579], [2.886, 7.628, 7.815], [1.308, 4.886, 8.102], [3.411, 5.098, 11.436], [1.129, 6.578, 10.412], [9.919, 5.189, 6.308], [6.859, 10.474, 9.617], [1.482, 8.142, 12.612], [6.574, 5.019, 8.216], [10.076, 2.051, 8.814], [5.82, 3.424, 5.892], [1.745, 2.561, 10.198], [6.125, 9.901, 13.084], [3.945, 2.178, 18.956], [2.037, 7.651, 11.208], [6.456, 7.503, 5.535], [10.123, 2.659, 11.558], [8.865, 7.441, 13.218], [7.07, 8.876, 7.749], [2.562, 0.21, 14.087], [6.377, 4.657, 11.364], [6.377, 4.77, 9.764], [7.797, 7.448, 12.013], [5.127, 1.981, 11.614], [8.213, 9.783, 10.268], [3.097, 2.569, 7.925], [2.08, 8.963, 5.729], [1.762, 10.338, 6.56], [2.645, 7.499, 6.211], [8.332, 1.097, 7.209], [2.472, 10.2, 8.003], [7.482, 9.965, 5.389], [10.321, 6.966, 8.259], [2.5, 8.828, 10.207], [4.007, 6.961, 5.521], [0.475, 5.773, 9.197], [3.933, 2.442, 12.533], [2.395, 1.121, 5.805], [9.392, 10.052, 9.16], [4.469, 2.0, 10.077], [0.201, 0.15, 6.889], [9.241, 6.435, 7.138], [7.943, 5.784, 7.829], [0.102, 2.946, 10.068], [3.154, 8.936, 8.737], [8.307, 6.162, 16.224], [3.208, 2.871, 9.499], [5.884, 4.93, 5.237], [5.12, 4.44, 21.549], [5.122, 7.94, 21.542], [7.648, 0.946, 21.743], [-0.03, 8.006, 19.427], [7.645, 7.944, 21.74], [3.864, 0.94, 23.126], [7.597, 9.541, 18.396], [9.113, 4.442, 23.138], [2.394, 7.937, 21.733], [0.02, 8.983, 15.095], [3.076, 9.148, 16.057], [-0.127, 0.953, 21.544], [1.355, 3.306, 14.576], [3.762, 6.383, 19.074], [3.865, 4.438, 23.131], [9.549, 7.117, 15.013], [7.388, 6.245, 18.126], [5.154, 2.692, 23.506], [8.732, 7.695, 18.531], [-0.131, 4.44, 21.555], [9.114, 7.943, 23.127], [7.035, 4.363, 15.387], [0.143, 0.969, 19.463], [2.714, 2.686, 23.56], [9.256, 9.96, 19.388], [0.768, 0.407, 17.491], [-0.095, 9.695, 23.489], [4.789, 0.596, 15.817], [1.282, 9.691, 22.022], [-0.128, 7.939, 21.544], [2.398, 0.943, 21.735], [2.715, 9.688, 23.547], [6.299, 9.758, 19.936], [10.122, 3.451, 15.607], [-0.022, 4.284, 19.315], [9.26, 2.348, 19.227], [7.964, 6.198, 23.559], [9.117, 0.944, 23.129], [5.124, 0.95, 21.547], [1.278, 2.69, 22.034], [6.26, 7.993, 17.877], [5.153, 9.691, 23.493], [8.26, 10.145, 16.573], [6.53, 6.192, 22.031], [6.688, 1.152, 15.888], [7.645, 4.443, 21.752], [6.144, 2.721, 14.865], [2.715, 6.193, 23.557], [2.264, 9.507, 17.82], [6.532, 9.695, 22.03], [1.158, 2.705, 19.926], [6.585, 0.993, 18.01], [4.915, 7.824, 19.451], [0.234, 4.027, 17.391], [3.862, 7.937, 23.121], [1.277, 6.187, 22.034], [7.966, 9.694, 23.558], [7.578, 3.001, 18.482], [-0.096, 6.195, 23.505], [6.53, 2.694, 22.036], [1.261, 9.687, 19.861], [7.124, 0.121, 14.134], [1.054, 8.028, 17.796], [4.784, 9.322, 13.943], [8.551, 4.801, 18.963], [9.914, 1.491, 15.072], [0.677, 6.137, 19.848], [8.121, 2.727, 16.56], [7.966, 2.693, 23.565], [5.153, 6.192, 23.498], [-0.094, 2.69, 23.508], [2.394, 4.439, 21.749], [4.539, 4.238, 19.352], [4.706, 6.957, 13.66], [3.926, 9.603, 18.947], [6.333, 2.822, 19.968], [6.341, 6.27, 19.884], [1.057, 9.613, 13.605], [6.334, 4.525, 17.52], [0.243, 5.665, 14.842], [6.51, 8.384, 12.528], [10.015, 10.508, 16.116], [3.18, 6.082, 14.705], [1.803, 2.132, 12.76], [8.296, 10.474, 11.686], [6.23, 5.844, 14.493], [8.868, 1.571, 12.979], [2.192, 4.579, 12.342], [1.874, 5.049, 14.184], [7.35, 5.88, 11.811], [5.028, 0.813, 19.437], [0.305, 0.463, 12.724]]}, "run_times": ["melt and quench of 2 cells with the learned potential PET-MAD, 64 runs (164 atoms): 2,057 to 6,006 s each on 4 vCPUs (AMD EPYC, Intel Xeon).", "r²SCAN relaxation in VASP, 128 runs (164 atoms): 803 to 10,857 s each on 16 vCPUs (AMD EPYC, Intel Xeon).", "HSE06 single point in VASP, 4 runs (164 atoms): 1,574 to 2,315 s each on 16 vCPUs (AMD EPYC, Intel Xeon)."]}